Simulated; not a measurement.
{"formula": "SrMg9Al2", "space_group": "I4_1/amd", "property": "relaxed structure and formation energy", "method": {"name": "r²SCAN", "program": "dft", "known_error": "On alloys and other crystals with few anions or none in our tests, it missed measured formation enthalpies by 0.05 eV per atom and volumes by 1.5% on average. Its competing phases and elements may have used any of our builds. Put on one zero, their energies agreed within 0.13 meV per atom in nine of ten, but about one magnetic run in fifty ended in another state."}, "notes": ["A learned potential took the relaxation's first steps, and DFT finished it. No distortion of lower symmetry was looked for, except any that an order of spins or orbitals brings, so the crystal may be unstable against one.", "The hull is built from a list of measured and predicted phases of these elements, in the same method. Most of those were relaxed by a learned potential and then loosely by DFT, which in a few left the potential's cell as it was.", "The states at the Fermi level are averaged over about 0.1 eV.", "A label such as Mg1 counts that element's sites, in the structure's order.", "The formation energy is relative to fcc Sr (ferromagnetic in r²SCAN, unlike the real metal; the moments lower that metal by about 8 meV per Sr atom), hcp Mg and fcc Al.", "Our list of phases has no other structure of this formula, so none was compared."], "structure": {"origin_choice": 2, "cell": {"a": 12.123, "c": 7.771}, "sites": [["Sr", "4a", 0, 0.75, 0.125], ["Mg", "4b", 0, 0.25, 0.375], ["Mg", "32i", 0.1233, 0.049, 0.1848], ["Al", "8d", 0, 0, 0.5]], "relaxed_in": "r²SCAN", "before_relaxation": {"source": "a calculated one from the Alexandria database", "space_group": "I4_1/amd", "origin_choice": 2, "cell": {"a": 12.204, "c": 7.767}, "sites": [["Sr", "4a", 0, 0.75, 0.125], ["Mg", "4b", 0, 0.25, 0.375], ["Mg", "32i", 0.1229, 0.0496, 0.1839], ["Al", "8d", 0, 0, 0.5]]}}, "values": {"formation_energy_eV_per_atom": -0.06, "energy_above_hull_meV_per_atom": 18, "cohesive_energy_eV_per_atom": 2.09, "band_gap_eV": 0.0, "states_at_fermi_level_per_eV_per_atom": 0.48, "unenhanced_sommerfeld_coefficient_mJ_per_K2_per_mol_of_atoms": 1.14, "density_g_per_cm3": 2.1, "volume_Å3_per_atom": 23.79, "magnetic_order": "none", "dimensions_of_bonding": 3, "is_polar": false, "nearest_neighbours_Å": {"Mg–Al": 2.93, "Sr–Mg": 3.74}, "neighbours": {"Sr": "18 Mg (8 at 3.74, 2 at 3.89 and 8 at 3.95 Å)", "Mg1": "4 Al at 3.18 Å, 8 Mg at 3.22 Å and 2 Sr at 3.89 Å", "Mg2": "2 Al at 2.93 Å, 8 Mg at 2.99 to 3.24 Å and 2 Sr at 3.74 and 3.95 Å", "Al": "10 Mg (8 at 2.93 and 2 at 3.18 Å)"}, "lowest_mixture_of_other_formulas": [{"formula": "Mg", "share_of_atoms": 0.458}, {"formula": "SrMgAl3", "space_group": "I-4m2", "share_of_atoms": 0.278, "formation_energy_eV_per_atom": -0.228, "structure_is_by_analogy": true}, {"formula": "Sr2Mg17", "space_group": "P6_3/mmc", "share_of_atoms": 0.264, "formation_energy_eV_per_atom": -0.053, "structure_is_from": "the Materials Project"}], "energy_above_that_mixture_meV_per_atom": 18}, "notes_on_the_results": {"notes": ["The relaxed crystal is itself among the listed phases, one from Alexandria.", "No moments survive from a start with parallel spins."]}, "run_times": {"relaxation_and_ground_state": ["The learned potential PET-MAD, first guess at the structure, which DFT may not use (24 atoms): 11 s on 4 vCPUs (AMD EPYC).", "r²SCAN single point, 2 runs (24 atoms): 13 s (81 k-points, light settings) and 30 s (3×3×3 k-mesh, spin-polarised) on 4 vCPUs (AMD EPYC).", "r²SCAN single point, 2 runs (24 atoms): 8 s (81 k-points, spin-polarised, light settings) and 11 s (160 k-points) on 16 vCPUs (AMD EPYC).", "r²SCAN relaxation, 2 runs (24 atoms, 4 steps): 11 s (81 k-points) and 20 s (160 k-points) on 16 vCPUs (AMD EPYC).", "r²SCAN single point with band energies (24 atoms, 96 k-points, bands at 50 k-points): 19 s on 16 vCPUs (AMD EPYC).", "Together these used 22 vCPU-minutes."]}}